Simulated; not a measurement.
{"formula": "Zr2Co2In", "space_group": "P4/mbm", "property": "surface energy and work function", "of": {"face": "(1 0 0)", "termination": "Zr, with Co at 0.41 Å beneath it as cut"}, "method": {"name": "r²SCAN on a slab", "program": "dft", "known_error": "In our r²SCAN tests on four faces of Fe and Ni, work functions were 0.25 to 1.0 eV too low, and Fe's mean surface energy matched measurement; other magnets' are untested."}, "notes": ["The slab was started in the crystal's magnetic order, and no other was tried at the face.", "The surface stress is rough: in our test on one face of a metal, it went from 0.8 to 1.9 N/m with the mesh and the thickness.", "The moments are sizes, for each element's outermost atoms, however deep those lie. Each is within a sphere whose radius is about 0.4 of its atom's shortest bond, so a change in that bond at the face changes the value by that alone.", "The cut breaks 16.6 Zr–Co (2.71 Å), 16.6 Zr–In (3.15 Å) and 8.3 Co–In (2.89 Å) bonds per nm², for the two new faces together.", "The slab is bare and stoichiometric. A learned potential (PET-OMat) chose its cut and starting positions, from which r²SCAN relaxed it. A reconstruction may have been missed, and no other thickness was tried.", "The remaining notes are on the crystal's structure and ground state.", "r²SCAN puts the magnetic metals Cr, Fe and Co too low in energy beside many of their compounds, so one that has been made can seem unstable, most of all where that element is among its competing phases.", "r²SCAN can give a metal moments that are too large, or that the real one lacks, and can choose the wrong order."], "structure": {"cell": {"a": 7.23, "c": 3.336}, "sites": [["Zr", "4g", 0.1738, 0.6738, 0], ["Co", "4h", 0.3826, 0.8826, 0.5], ["In", "2b", 0, 0, 0.5]], "relaxed_in": "r²SCAN", "starting_structure": "a calculated one from the Materials Project", "slab": {"atoms": 20, "thickness_A": 14.5, "surface_cell": {"a": 3.34, "b": 7.23, "gamma": 90.0}}}, "values": {"surface_energy_J_per_m2": 1.94, "work_function_eV": 3.67, "tensile_surface_stress_averaged_over_directions_N_per_m": 1.2, "outer_atoms_move_out_from_slab_middle_A": {"Zr": -0.27}, "moment_within_spheres_of_topmost_atoms_μB": {"Co": 1.53}, "their_moment_within_spheres_in_the_crystal_μB": {"Co": 1.4}}, "ground_state": {"method": "r²SCAN", "program": "dft", "energy_above_hull_meV_per_atom": 1, "magnetic_order": "antiferromagnetic"}, "run_times": {"this_property": ["The learned potential PET-OMat, first guess at the structure, which DFT may not use (10 atoms): 10 s on 4 vCPUs (Intel Xeon).", "The learned potential PET-OMat, screening and relaxations of candidate slabs, 3 runs (at most 96 atoms): from 25 s (1 face) to 95 s (10 faces) on 16 vCPUs (Intel Xeon), summing to 2.6 min.", "r²SCAN relaxation in a fixed cell, 4 runs (spin-polarised, cell with vacuum): from 2.7 min (30 atoms, 44 k-points, 6 steps) to 5.4 min (30 atoms, 44 k-points, 7 steps) on 16 vCPUs (AMD EPYC), summing to 17 min.", "r²SCAN single point, 7 runs (spin-polarised): from 53 s (10 atoms, 1,224 k-points) to 5.8 min (30 atoms, 102 k-points, cell with vacuum) on 16 vCPUs (AMD EPYC), summing to 20 min.", "Together these used 11 vCPU-hours.", "These runs were for 4 cuts of its faces together."]}}